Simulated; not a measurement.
{"formula": "Tl2Cu2SnS4", "space_group": "Ibam", "property": "the gap in a hybrid whose share of exact exchange follows the crystal's screening", "method": {"name": "a dielectric-dependent hybrid, starting from the crystal as relaxed in r²SCAN", "program": "dft", "run_in": "DD-r²SCANH", "by_quantity": ["band gap: DD-r²SCANH; without spin–orbit coupling, which may invert its bands"], "in_general": "DD-r²SCANH is r²SCAN with a share 1/ε∞ of exact exchange at every range. Elements beyond Ni bring spin–orbit coupling, except beside some lanthanides. Zero-point motion, narrowing wide gaps by up to 1 eV, is omitted. Allowing for both, over 39 solids (Riemelmoser et al., 2026, Nat. Commun. 17, 8323) its mean error was 0.1 eV for gaps under 4.5 eV and 0.4 above. HSE06 rivals it only below 2 eV. The DFT code gives the permittivity and the levels, and our own scripts find the band edges among them.", "caveats": ["This hybrid has no fitted number, but its authors chose r²SCAN as its base by agreement with measured band gaps, and this crystal may have been among those compared."]}, "notes": ["The DFT code calculated the crystal as relaxed in r²SCAN, with no atom moved, in the dielectric-dependent hybrid DD-r²SCANH, which here is r²SCAN with 10.7% exact exchange at every range."], "caution": "Some of these results are doubtful; see the notes after them.", "values": {"band_gap_by_DD-r²SCANH_in_eV": null, "excess_of_the_least_direct_gap_over_the_band_gap_by_DD-r²SCANH_in_eV": null, "electronic_permittivity_by_r²SCAN": 9.32}, "structure": {"cell": {"a": 5.29, "b": 11.503, "c": 13.614}, "sites": [["Tl", "8j", 0.2364, 0.3789, 0], ["Cu", "8g", 0, 0.2748, 0.25], ["Sn", "4a", 0, 0, 0.25], ["S", "16k", 0.2328, 0.1308, 0.1448]], "relaxed_in": "r²SCAN", "starting_structure": "a measured one from the Crystallography Open Database"}, "notes_on_the_results": {"notes": ["That share is the inverse of the electronic permittivity, which by perturbation theory in r²SCAN is 9.32, the mean of the principal values 9.01, 9.32 and 9.64.", "Band gap in DD-r²SCANH, without spin–orbit coupling: 1.04 eV, indirect, from a point near k = (0.35, 0, 0) to Γ. The least direct gap is 1.51 eV, at Γ. Here k is in the reciprocal axes of the conventional cell.", "The gap with the coupling isn't given. With the coupling, r²SCAN's gap is 0.32 eV, but it may be one between inverted bands, which this hybrid would misjudge. In an ordinary gap the coupling makes about the same change in r²SCAN and in the hybrid, and that couldn't be shown here."], "on_the_method": {"caveats": ["The gap with the coupling isn't given. With the coupling, r²SCAN's gap is 0.32 eV, but it may be one between inverted bands, which this hybrid would misjudge."]}}, "run_times": {"this_calculation": ["r²SCAN DFPT permittivity and Born charges with their ground state (18 atoms, 72 k-points, further k-points of its own for the field's response): 46 s on 16 vCPUs (AMD EPYC).", "r²SCAN-based global hybrid single point (18 atoms, 45 k-points): 83 s on 16 vCPUs (AMD EPYC).", "r²SCAN-based global hybrid single point with band energies (18 atoms, 45 k-points, bands at 10 k-points): 6.5 min on 16 vCPUs (AMD EPYC).", "Together these used 2.3 vCPU-hours."]}}